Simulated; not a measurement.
{"formula": "K2TlPdF6", "space_group": "C2/m", "property": "effective masses", "method": {"name": "r²SCAN without spin–orbit coupling or phonons, as the bare bands' conductivity masses, averaged over each edge's carriers at 300 K", "program": "The DFT code and BoltzTraP2 26.3.1", "known_error": "We have no test on magnets, whose masses depend strongly on the functional."}, "notes": ["A carrier's mass is the harmonic mean over directions.", "The distance to the next band is the least at one k-point, among the states within 0.1 eV of the edge.", "Spin–orbit coupling on its heavy atoms can change the masses markedly.", "The moments are held in their order, which a real crystal may have lost at 300 K. Another order, even of nearly the same energy, can halve or double a heavy mass.", "Values are capped at 50 mₑ. A heavier mass is only rough, and the interpolation's noise can make it far too light.", "The remaining notes are on the crystal's structure and ground state.", "r²SCAN can choose the wrong magnetic order, or give one to a crystal that really has none."], "caution": "Some of these results are doubtful; see the notes after them.", "structure": {"cell": {"a": 10.561, "b": 5.944, "c": 6.522, "beta": 120.3}, "sites": [["K", "4i", 0.2364, 0, 0.7317], ["Tl", "2a", 0, 0, 0], ["Pd", "2d", 0, 0.5, 0.5], ["F", "4i", 0.2852, 0, 0.1727], ["F", "8j", 0.0683, 0.2674, 0.3628]], "relaxed_in": "r²SCAN", "starting_structure": "a calculated one from the Alexandria database"}, "values": {"electron_mass_mₑ": 2.3, "electron_masses_by_direction_mₑ": {"along c": 1.1, "along b": 2.7, "normal to the bc plane": "over 50"}, "electron_density_of_states_mass_mₑ": 4.8, "effective_density_of_conduction_states_at_300_K_per_cm3": 2.6e+20, "distance_to_the_next_conduction_band_of_its_spin_eV": 0.47, "hole_mass_mₑ": 1.9, "hole_masses_by_direction_mₑ": {"at 7° from the normal to the bc plane": 0.99, "along b": 3.1, "at 7° from c": 3.8}, "hole_density_of_states_mass_mₑ": 1.8, "effective_density_of_valence_states_at_300_K_per_cm3": 6.2e+19, "distance_to_the_next_valence_band_of_its_spin_eV": 0.99}, "ground_state": {"method": "r²SCAN", "program": "dft", "energy_above_hull_meV_per_atom": 73, "magnetic_order": "antiferromagnetic"}, "notes_on_the_results": {"notes": ["Electrons: 1.10 mₑ along c, 2.72 along b and 74 normal to the bc plane, with a harmonic mean of 2.33. Their density-of-states mass, with all bands and valleys, is 4.81 mₑ. At the edge's own wavevector, the next band of its spin lies 0.58 eV higher. Among the states within 0.1 eV of the edge, that vertical distance falls to about 0.47 eV.", "The gap of these bands, 0.76 eV, is well under HSE06's, 2.07, so their edges may be other states than the real ones, or have other shapes.", "The magnetic cell is twice as large as the crystal's primitive cell. That folds the bands, so the next band can be the same one, brought from another wavevector.", "The remaining notes are on the crystal's structure and ground state.", "Without a U, the gap in r²SCAN of a compound with moments on an open d shell can be several times too narrow."]}, "run_times": {"this_property": ["r²SCAN single point with band energies, 5 runs (20 atoms, 120 k-points, spin-polarised): from 26 s (bands at 44 k-points) to 2.5 min (bands at 320 k-points) on 16 vCPUs (Intel Xeon), summing to 6.5 min.", "BoltzTraP2, band interpolation and Boltzmann transport (20 atoms, 4 bands, 528 irreducible k-points): 4 s on 4 vCPUs (Intel Xeon).", "Together these used 1.8 vCPU-hours."]}}